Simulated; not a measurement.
{"formula": "TiRh2Pt5", "space_group": "Pbam", "property": "electric field gradients and quadrupole couplings", "method": {"name": "r²SCAN", "program": "dft", "known_error": "These runs use's own PAW data, which differ from the ground state's."}, "notes": ["The gradients are for atoms at rest. Vzz is the tensor's principal value of largest size. A coupling is the size of eQVzz/h, for the isotope's tabulated quadrupole moment Q (Stone, IAEA, INDC(NDS)-0833, 2021). A site's number counts its element's sites in the structure's order.", "Spin–orbit coupling is left out, which can move the gradients at and beside Pt. In our tests it moved some heavy elements' by next to nothing, and Bi's in Bi₂Se₃ by over half."], "caution": "Some of these results are doubtful; see the notes after them.", "structure": {"cell": {"a": 5.478, "b": 11.169, "c": 3.871}, "sites": [["Ti", "2a", 0, 0, 0], ["Rh", "4h", 0.243, 0.1215, 0.5], ["Pt", "2c", 0, 0.5, 0], ["Pt", "4g", 0.0051, 0.7589, 0], ["Pt", "4h", 0.2477, 0.3786, 0.5]], "relaxed_in": "r²SCAN", "starting_structure": "a calculated one from the Alexandria database"}, "values": {"sites": {"Ti": {"Vzz_1e21_V_per_m2": -1.27, "asymmetry": 0.94, "isotope": "49Ti", "quadrupole_coupling_size_MHz": 7.57, "highest_NQR_line_MHz": 1.47}, "Rh": {"Vzz_1e21_V_per_m2": 2.02, "asymmetry": 0.66}, "Pt1": {"Vzz_1e21_V_per_m2": 7.12, "asymmetry": 0.75, "Vzz_axis": "along a (towards a neighbouring Ti)"}, "Pt2": {"Vzz_1e21_V_per_m2": -1.22, "asymmetry": 0.37, "Vzz_axis": "at 53° to its shortest bond (to Ti)"}, "Pt3": {"Vzz_1e21_V_per_m2": -3.25, "asymmetry": 0.73, "Vzz_axis": "at 20° to its shortest bond (to Rh)"}}}, "ground_state": {"method": "r²SCAN", "program": "dft", "energy_above_hull_meV_per_atom": 27, "magnetic_order": "none"}, "notes_on_the_results": {"notes": ["At Pt2, a coarser mesh of k-points changes the gradient by 10%.", "By Löwdin's projections in the DFT code, Pt1's d orbitals hold 8.89 electrons, and dxy + dx²−y² − (dxz + dyz)/2 − dz² is +0.03, with z along the axis of Vzz; Pt2's d orbitals hold 8.94 electrons, and dxy + dx²−y² − (dxz + dyz)/2 − dz² is +0.02, with z along the axis of Vzz; Pt3's d orbitals hold 8.90 electrons, and dxy + dx²−y² − (dxz + dyz)/2 − dz² is +0.02, with z along the axis of Vzz. These counts move charge from anions to cations, so they compare only between sites with like neighbours, and to about 0.03 electron. A positive imbalance makes Vzz more positive, but uneven p orbitals, which aren't counted, often outweigh it.", "The gradient at Pt1, Pt2 and Pt3 is what is left of large parts that cancel.", "At Ti and Rh, a coarser mesh of k-points may change the gradient by up to a quarter, or by 0.04 × 10²¹ V/m² where it is small.", "We haven't compared a gradient at Pt1, Pt2 and Pt3 with measurement, so the known error doesn't cover it.", "Where the asymmetry is near 1, Vzz's sign and axis say little."]}, "run_times": {"this_property": ["r²SCAN single point with electric field gradients (16 atoms, 768 k-points): 8.0 min on 4 vCPUs (Intel Xeon).", "r²SCAN single point with electric field gradients on a coarser k-mesh as a check (16 atoms, 378 k-points): 2.3 min on 4 vCPUs (Intel Xeon).", "r²SCAN single point (16 atoms, 378 k-points): 23 s on 16 vCPUs (Intel Xeon).", "Together these used 47 vCPU-minutes."]}}